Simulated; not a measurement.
{"material": "amorphous Si₅₉Y₃₀Sr₁₁ oxide", "family": "silicate glasses and oxynitrides", "design": {"base": "Si", "second": "Y", "second_percent": 30, "third": "Sr", "third_percent": 11, "fourth": null, "fourth_percent": 0, "nitrogen": 0}, "nominal_atomic_percent": {"O": 63.5, "Si": 21.53, "Sr": 4.01, "Y": 10.95}, "method": "One cell of this glass, which learned potentials quenched from the melt and DFT then relaxed. One cell's values scatter about the glass's. Springs kept the hot anions from pairing. So fast a quench leaves more disorder than a real glass has, and the composition may really crystallise or unmix. VASP then calculated the cells in r²SCAN+rVV10 at one k-point, without spin. A cell counts as relaxed if no force is over 0.15 eV/Å. A learned potential proposes how the ions follow a strain or a field, and directions in which it slides are pinned. That can leave one cell's modulus a fifth too high. The moduli are Voigt's averages, an upper bound. Neighbours are counted within 1.32 times the cation's usual distance to its three nearest anions, and their means are over the cations. The mean bond length averages each kind of bond's median. The formation energy is from the elements' crystals and molecules, whose runs had their own cutoff and k-meshes, with no correction. The electrons' responses are plain r²SCAN's. The spectrum is of independent electrons on a finer mesh, with the empty bands raised by HSE06's shift. Tauc's line is fitted where α is 30,000 to 200,000 per cm, and no gap is given where it ends well below the cells' lowest transitions. The index is at 633 nm, from ε∞ in a finite field, with that spectrum's dispersion.", "check_against_measurements": {"summary": "Against measurements on dense films and bulk glasses of oxides and oxynitrides, this method's mean error, and its root-mean-square error in a change, were: density 1% low and 5% (45 cases); Young's modulus 18% low and 21% (29 cases); index 1% high and 3% (34 cases); dielectric constant κ 3% low and 37% (76 cases); Tauc gap 13% low and 23% (31 cases, and 1 with no value). Over amorphous materials of all sorts, they were 1% high and 2% for 50 bond lengths, and 1% high and 13% for 53 coordination numbers. No formation energy or thermal conductivity was compared.", "properties": {"density": {"bar": "met", "least_change_taken_as_resolved": "12%"}, "Young's modulus": {"bar": "missed, with an error in a change of 21% (23% among films), against a bar of 11% and 64% for predicting no change", "least_change_taken_as_resolved": "26%"}, "refractive index": {"bar": "missed, with an error in a change of 4.1% among films, against a bar of 3.5% and 19% for predicting no change", "least_change_taken_as_resolved": "7%"}, "dielectric constant κ": {"bar": "missed, with an error in a change of 37% (45% among films), against a bar of 15% and 90% for predicting no change", "least_change_taken_as_resolved": "45%"}, "Tauc gap": {"bar": "missed, with an error in a change of 23%, against a bar of 9% and 39% for predicting no change", "least_change_taken_as_resolved": "26%"}, "mean bond length": {"bar": "missed, with an error in a change of 2.7% among films, against a bar of 2% and 22% for predicting no change", "least_change_taken_as_resolved": "4%"}, "mean coordination number": {"bar": "missed, with an error in a change of 13% (15% among films), against a bar of 10% and 69% for predicting no change", "least_change_taken_as_resolved": "17%"}}}, "atoms_in_the_cell": {"O": 66, "Si": 22, "Sr": 4, "Y": 12}, "density_g_per_cm3": 3.603, "youngs_modulus_gpa": 72.841, "mean_coordination": 5.026, "mean_bond_length_angstrom": 2.035, "formation_energy_ev_per_atom": -3.3, "static_dielectric_constant": 9.506, "refractive_index": 1.691, "tauc_gap_ev": 6.541, "bulk_modulus_gpa": 50.205, "shear_modulus_gpa": 28.947, "electronic_dielectric_constant": 2.81, "hse06_gap_between_levels_at_gamma_ev": 5.749, "failures": [], "structure_from_the_learned_potential": {"cubic_cell_side_angstrom": 11.303, "positions_angstrom": {"O": [[6.813, 8.133, 5.687], [6.642, 2.723, 0.263], [9.163, 8.85, 4.723], [7.433, 5.266, 4.598], [3.687, 7.776, 10.021], [10.35, 1.005, 2.1], [10.669, 8.469, 2.337], [1.841, 2.789, 3.081], [10.841, 4.544, 9.718], [5.677, 6.959, 3.007], [2.185, 9.331, 8.695], [8.153, 1.813, 5.685], [5.615, 10.757, 2.239], [0.843, 11.277, 7.546], [8.271, 2.758, 8.2], [0.836, 6.259, 5.598], [4.312, 2.347, 2.137], [5.938, 5.985, 0.583], [2.281, 8.366, 3.297], [5.689, 4.333, 2.486], [4.374, 9.229, 4.601], [8.97, 1.882, 11.297], [10.134, 6.864, 9.336], [10.505, 1.917, 6.993], [2.148, 8.525, 5.878], [4.123, 4.936, 6.935], [4.471, 3.253, 4.665], [2.202, 0.468, 9.693], [8.152, 4.465, 10.429], [9.97, 8.699, 11.194], [4.214, 1.75, 10.598], [9.928, 5.475, 3.925], [3.197, 0.611, 3.756], [11.253, 0.325, 5.011], [11.181, 8.282, 7.007], [2.026, 6.899, 7.954], [5.906, 0.334, 5.461], [3.578, 11.132, 7.376], [1.146, 5.518, 2.203], [2.537, 4.15, 0.187], [5.993, 9.036, 10.084], [4.72, 8.368, 1.067], [8.503, 8.953, 7.431], [8.278, 7.553, 1.787], [6.564, 0.233, 10.779], [6.555, 2.074, 3.552], [8.936, 6.608, 6.267], [6.417, 11.011, 8.313], [1.199, 6.305, 10.944], [5.244, 2.579, 7.385], [8.631, 3.816, 1.683], [8.013, 0.038, 3.787], [10.526, 11.177, 10.98], [8.453, 10.094, 9.869], [8.51, 10.385, 1.339], [3.485, 6.152, 1.369], [6.618, 5.071, 7.448], [5.166, 4.037, 9.423], [2.618, 0.676, 1.217], [1.768, 2.063, 6.262], [3.618, 6.594, 4.812], [0.28, 2.346, 0.211], [9.321, 4.126, 6.262], [10.189, 6.247, 0.622], [4.407, 8.116, 7.527], [3.824, 10.295, 11.078]], "Si": [[4.967, 6.8, 1.57], [8.176, 3.323, 0.223], [2.252, 10.887, 8.269], [8.936, 5.35, 5.197], [5.252, 4.197, 7.802], [10.947, 5.969, 10.449], [9.029, 2.563, 6.801], [5.255, 3.061, 3.3], [2.051, 5.54, 0.85], [9.752, 7.719, 1.206], [6.838, 10.376, 9.723], [10.452, 1.302, 0.51], [3.161, 8.127, 4.662], [3.129, 7.975, 8.488], [3.261, 0.537, 10.972], [4.57, 8.86, 10.826], [8.456, 8.198, 6.018], [0.464, 1.067, 6.332], [2.843, 1.691, 2.585], [9.292, 10.169, 11.287], [1.168, 7.448, 6.64], [7.145, 1.028, 4.706]], "Sr": [[10.987, 3.515, 2.44], [2.39, 4.437, 5.214], [1.413, 3.083, 9.624], [6.964, 9.035, 3.241]], "Y": [[4.77, 4.012, 0.304], [10.08, 10.605, 3.528], [8.718, 5.047, 8.514], [10.214, 8.919, 8.689], [5.602, 6.184, 5.641], [0.384, 7.0, 3.564], [7.047, 0.782, 1.561], [5.491, 9.762, 6.68], [3.682, 10.112, 2.551], [7.517, 5.576, 2.346], [3.932, 1.452, 5.88], [6.211, 1.924, 9.313]]}}, "structure_relaxed_by_dft": {"cubic_cell_side_angstrom": 11.252, "positions_angstrom": {"O": [[6.794, 8.083, 5.648], [6.629, 2.72, 0.218], [9.159, 8.778, 4.674], [7.401, 5.2, 4.56], [3.661, 7.716, 10.017], [10.323, 1.013, 2.064], [10.669, 8.436, 2.306], [1.828, 2.804, 3.084], [10.825, 4.539, 9.646], [5.669, 6.912, 3.041], [2.124, 9.253, 8.694], [8.11, 1.797, 5.686], [5.589, 10.754, 2.254], [0.788, 11.169, 7.534], [8.204, 2.76, 8.198], [0.796, 6.137, 5.61], [4.293, 2.344, 2.132], [5.917, 5.985, 0.588], [2.264, 8.362, 3.252], [5.686, 4.322, 2.464], [4.353, 9.168, 4.598], [8.969, 1.888, 11.178], [10.084, 6.862, 9.282], [10.443, 1.893, 7.002], [2.086, 8.426, 5.827], [4.067, 4.926, 6.889], [4.468, 3.242, 4.658], [2.163, 0.453, 9.662], [8.15, 4.52, 10.402], [9.953, 8.662, 11.13], [4.178, 1.757, 10.55], [9.881, 5.458, 3.896], [3.165, 0.615, 3.759], [11.202, 0.319, 4.997], [11.096, 8.194, 6.95], [1.99, 6.828, 7.951], [5.877, 0.311, 5.434], [3.535, 11.048, 7.358], [1.128, 5.515, 2.207], [2.529, 4.173, 0.172], [5.974, 8.976, 10.039], [4.73, 8.35, 1.104], [8.485, 8.963, 7.376], [8.254, 7.542, 1.779], [6.522, 0.226, 10.744], [6.549, 2.071, 3.539], [8.891, 6.569, 6.247], [6.374, 10.964, 8.272], [1.191, 6.339, 10.907], [5.197, 2.574, 7.354], [8.591, 3.744, 1.679], [7.999, 0.033, 3.768], [10.52, 11.128, 10.902], [8.422, 10.058, 9.815], [8.495, 10.348, 1.329], [3.466, 6.152, 1.398], [6.576, 5.063, 7.379], [5.136, 4.048, 9.376], [2.589, 0.677, 1.224], [1.757, 2.024, 6.295], [3.556, 6.533, 4.732], [0.331, 2.356, 0.192], [9.282, 4.099, 6.247], [10.132, 6.204, 0.616], [4.352, 8.075, 7.509], [3.806, 10.247, 11.039]], "Si": [[4.952, 6.775, 1.604], [8.165, 3.318, 0.184], [2.209, 10.807, 8.254], [8.895, 5.311, 5.176], [5.208, 4.202, 7.755], [10.902, 5.961, 10.387], [8.974, 2.548, 6.807], [5.251, 3.056, 3.289], [2.037, 5.552, 0.854], [9.73, 7.69, 1.192], [6.807, 10.328, 9.68], [10.444, 1.312, 0.471], [3.132, 8.079, 4.62], [3.09, 7.91, 8.486], [3.231, 0.537, 10.928], [4.557, 8.81, 10.802], [8.436, 8.164, 5.984], [0.442, 1.04, 6.338], [2.824, 1.695, 2.583], [9.276, 10.133, 11.221], [1.136, 7.344, 6.625], [7.121, 1.014, 4.691]], "Sr": [[10.926, 3.515, 2.425], [2.359, 4.379, 5.149], [1.448, 3.094, 9.537], [6.929, 9.004, 3.225]], "Y": [[4.752, 4.009, 0.293], [10.063, 10.552, 3.492], [8.659, 5.086, 8.456], [10.212, 8.933, 8.629], [5.559, 6.129, 5.538], [0.384, 6.988, 3.589], [7.044, 0.801, 1.554], [5.478, 9.683, 6.652], [3.654, 10.082, 2.533], [7.526, 5.544, 2.309], [3.916, 1.425, 5.873], [6.177, 1.92, 9.263]]}}, "run_times": ["melt and quench on the learned potential PET-MAD-S 1.6 (with VASP's single points, to correct its pressure), 6 runs (96 to 104 atoms): 5,814 to 6,906 s each on 4 vCPUs (AMD EPYC).", "r²SCAN+rVV10 relaxation in VASP, 6 runs (96 to 104 atoms): 322 to 1,867 s each on 16 vCPUs (AMD EPYC, Intel Xeon).", "r²SCAN response to a field in VASP, 4 runs (96 to 104 atoms): 1,072 to 1,820 s each on 16 vCPUs (AMD EPYC, Intel Xeon).", "r²SCAN+rVV10 force constants in VASP, 4 runs (96 to 104 atoms): 803 to 1,236 s each on 16 vCPUs (AMD EPYC).", "r²SCAN+rVV10 elastic constants in VASP, 6 runs (96 to 104 atoms): 657 to 1,589 s each on 16 vCPUs (AMD EPYC, Intel Xeon).", "HSE06 levels in VASP, 4 runs (96 to 104 atoms): 234 to 418 s each on 16 vCPUs (AMD EPYC).", "r²SCAN optical spectrum in VASP, 4 runs (96 to 104 atoms): 538 to 1,116 s each on 16 vCPUs (AMD EPYC, Intel Xeon)."]}